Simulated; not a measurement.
{"material": "P6₃/mmc Zn(0001) on P6₃/mmc Hf(0001)", "family": "joints between two conductors", "design": {"substrate": "Hf", "film": "Zn", "fit": 1}, "method": "One abrupt interface between two stoichiometric slabs in vacuum, at 0 K, with the film strained to the substrate. Each crystal was relaxed beforehand in r²SCAN+rVV10 in VASP. The learned potential PET-MAD ranked its faces and endings, and with D3 chose the arrangement, and but for a ferromagnet set the film's thinning and inner displacements and each slab's far face, which DFT holds as they are. r²SCAN+rVV10 in our DFT code (PAW, 480 eV, dipole correction) relaxed up to 6 Å on each side of the interface, and the same atoms of each slab alone, for up to three pairs of endings. The values are those of the pair with the highest work of separation less what its two cuts cost in the potential.", "check_against_measurements": {"summary": "The works were compared with published values for 30 pairs. The 6 pairs of solid elements, whose values rest on estimated surface energies, were 0.27 J/m² off (root mean square), but the 24 of a metal on a carbide, nitride or boride, mostly measured as liquid drops and then raised by 28% (the median by which the solid metals' calculated surface energies exceed their liquids' measured surface tensions), were 1.3 J/m² too high on average, and their differences hardly beat predicting none (1.15 against 1.26 J/m²). The work functions of 41 faces, nearly all of elements, were 0.31 eV off, and 0.11 eV too low on average. Works between other compounds, and the distance, are unchecked. About a fifth of the library was added after this comparison: most of its magnets, ordered alloys and semimetals, every crystal of over 24 atoms, and those with Pr, Nd or a noble gas.", "properties": {"work of separation": {"bar": "missed, with an error in a change of 1.18 J/m², against a bar of 0.45 and 1.44 for predicting no change", "least_change_taken_as_resolved": "1.45 J/m²"}, "contact potential": {"bar": "missed, with an error in a change of 0.41 eV, against a bar of 0.30 and 0.82 for predicting no change", "least_change_taken_as_resolved": "0.45 eV"}}}, "warnings": ["Nothing tests whether the two crystals would react, or whether this interface could be grown. Other faces, endings or oxygen contents can give very different values."], "substrate": {"formula": "Hf", "space_group": "P6_3/mmc", "lattice_lengths_A": [3.183, 3.183, 5.022], "face": "(0001)", "cells_in_the_ending": 1, "outer_planes_before_relaxing": "Hf, Hf at 2.5 Å", "bare_work_function_eV": 4.62}, "film": {"formula": "Zn", "space_group": "P6_3/mmc", "lattice_lengths_A": [2.628, 2.628, 4.727], "face": "(0001)", "cells_in_the_ending": 1, "outer_planes_before_relaxing": "Zn, Zn at 2.4 Å", "bare_work_function_eV": 4.3}, "fit": "13 cells of Zn(0001) on 9 of Hf(0001), with [2-750] along [11-20], in 79.0 Å² and 110 atoms; the film is strained by +0.8% and +0.8% in the plane and −2.1% along its normal", "values": {"work_of_separation_J_per_m2": 2.97, "shortest_distance_across_A": 2.69, "contact_potential_eV": -0.32}, "standard_errors": {}, "definitions": {"work_of_separation_J_per_m2": "The energy to part the interface into two relaxed slabs, with the film still strained.", "shortest_distance_across_A": "The shortest distance between an atom of the substrate and one of the film.", "contact_potential_eV": "The film's work function less the substrate's, on the bare faces that join."}, "search": ["the learned potential PET-MAD, with D3's dispersion, relaxed 32 placings, and has a work of separation of 3.25 J/m² for this one", "Hf ends, before relaxing and in one cell of its face, in Hf, Hf at 2.5 Å", "Zn ends, before relaxing and in one cell of its face, in Zn, Zn at 2.4 Å"], "other_endings": [], "bonding": "shortest distance across 2.69 Å (Zn–Hf, the film's atom first); contacts within 1.17 times their covalent radii and 0.7 Å of both atoms' shortest: Zn–Hf 46.9 per nm² at 2.69–3.32 Å", "structure": {"cell_A": [[9.548, 0.0, 0.0], [-4.774, 8.269, 0.0], [0.0, 0.0, 34.56]], "symbols": "Hf Hf Hf Hf Hf Hf Hf Hf Hf Hf Hf Hf Hf Hf Hf Hf Hf Hf Hf Hf Hf Hf Hf Hf Hf Hf Hf Hf Hf Hf Hf Hf Hf Hf Hf Hf Hf Hf Hf Hf Hf Hf Hf Hf Hf Zn Zn Zn Zn Zn Zn Zn Zn Zn Zn Zn Zn Zn Zn Zn Zn Zn Zn Zn Zn Zn Zn Zn Zn Zn Zn Zn Zn Zn Zn Zn Zn Zn Zn Zn Zn Zn Zn Zn Zn Zn Zn Zn Zn Zn Zn Zn Zn Zn Zn Zn Zn Zn Zn Zn Zn Zn Zn Zn Zn Zn Zn Zn Zn Zn", "substrate_atoms": 45, "positions_from_the_learned_potential_A": [[1.59, 0.92, 6.53], [-0.0, 1.84, 8.95], [1.59, 0.92, 11.51], [-0.0, 1.86, 14.09], [1.6, 0.86, 16.51], [-0.0, 3.67, 6.53], [-1.59, 4.59, 8.95], [-0.0, 3.68, 11.51], [-1.57, 4.58, 14.09], [-0.0, 3.67, 16.8], [-1.59, 6.43, 6.53], [-3.18, 7.35, 8.95], [-1.59, 6.43, 11.51], [-3.17, 7.34, 14.02], [-1.58, 6.48, 16.52], [4.77, 0.92, 6.53], [3.18, 1.84, 8.95], [4.77, 0.92, 11.51], [3.17, 1.83, 14.02], [4.77, 0.91, 16.43], [3.18, 3.67, 6.53], [1.59, 4.59, 8.95], [3.18, 3.68, 11.51], [1.58, 4.58, 14.1], [3.22, 3.63, 16.52], [1.59, 6.43, 6.53], [-0.0, 7.35, 8.95], [1.59, 6.43, 11.51], [0.01, 7.34, 14.02], [1.63, 6.47, 16.51], [7.95, 0.92, 6.53], [6.36, 1.84, 8.95], [7.96, 0.92, 11.51], [6.37, 1.85, 14.02], [7.91, 0.9, 16.52], [6.36, 3.67, 6.53], [4.77, 4.59, 8.95], [6.37, 3.68, 11.51], [4.76, 4.58, 14.02], [6.31, 3.68, 16.51], [4.77, 6.43, 6.53], [3.18, 7.35, 8.95], [4.77, 6.43, 11.51], [3.18, 7.36, 14.02], [4.77, 6.42, 16.44], [4.4, 2.4, 28.03], [4.77, 0.91, 25.68], [4.4, 2.4, 23.42], [4.77, 0.92, 21.09], [4.65, 2.42, 18.81], [2.56, 4.31, 28.03], [2.93, 2.82, 25.68], [2.57, 4.31, 23.42], [3.01, 2.88, 21.15], [2.29, 4.79, 18.91], [1.83, 1.76, 28.03], [2.2, 0.28, 25.68], [1.83, 1.76, 23.42], [2.19, 0.33, 21.04], [2.07, 2.26, 18.84], [0.73, 6.22, 28.03], [1.1, 4.73, 25.68], [0.73, 6.22, 23.42], [1.13, 4.8, 21.33], [0.19, 6.16, 18.84], [-0.01, 3.67, 28.03], [0.36, 2.19, 25.68], [-0.0, 3.67, 23.42], [0.41, 2.13, 21.34], [0.0, 3.67, 19.48], [8.81, 1.13, 28.03], [4.4, 7.91, 25.68], [8.81, 1.13, 23.42], [4.43, 7.89, 21.16], [-0.17, 1.13, 18.92], [-1.11, 8.12, 28.03], [-0.74, 6.64, 25.68], [-1.1, 8.12, 23.42], [-0.82, 6.68, 21.15], [3.53, 0.05, 18.8], [-1.84, 5.58, 28.03], [-1.47, 4.09, 25.68], [-1.84, 5.58, 23.42], [-1.54, 4.09, 21.33], [-2.11, 5.09, 18.91], [6.97, 3.04, 28.03], [7.34, 1.55, 25.68], [6.98, 3.03, 23.42], [7.36, 1.46, 21.15], [7.3, 2.58, 18.84], [6.24, 0.49, 28.03], [1.83, 7.27, 25.68], [6.24, 0.49, 23.42], [1.8, 7.24, 21.05], [6.14, 0.27, 18.8], [-3.68, 7.49, 28.03], [-3.31, 6.0, 25.68], [-3.67, 7.49, 23.42], [-3.33, 5.99, 21.16], [-3.51, 7.29, 18.83], [5.14, 4.94, 28.03], [5.5, 3.46, 25.68], [5.14, 4.94, 23.42], [5.56, 3.45, 21.05], [4.89, 4.9, 18.84], [3.3, 6.85, 28.03], [3.67, 5.37, 25.68], [3.3, 6.85, 23.42], [3.67, 5.4, 21.16], [3.39, 7.09, 18.83]], "relaxed_positions_A": [[1.59, 0.92, 6.53], [-0.0, 1.84, 8.95], [1.59, 0.92, 11.51], [0.01, 1.87, 14.1], [1.62, 0.84, 16.48], [-0.0, 3.67, 6.53], [-1.59, 4.59, 8.95], [0.0, 3.68, 11.51], [-1.56, 4.57, 14.09], [0.01, 3.68, 16.77], [-1.59, 6.43, 6.53], [-3.18, 7.35, 8.95], [-1.59, 6.43, 11.51], [-3.17, 7.32, 14.01], [-1.57, 6.47, 16.49], [4.77, 0.92, 6.53], [3.18, 1.84, 8.95], [4.77, 0.92, 11.51], [3.17, 1.82, 14.0], [4.77, 0.92, 16.4], [3.18, 3.67, 6.53], [1.59, 4.59, 8.95], [3.18, 3.68, 11.51], [1.55, 4.58, 14.09], [3.22, 3.61, 16.47], [1.59, 6.43, 6.53], [-0.0, 7.35, 8.95], [1.59, 6.43, 11.51], [0.0, 7.35, 14.01], [1.63, 6.49, 16.47], [7.95, 0.92, 6.53], [6.36, 1.84, 8.95], [7.96, 0.92, 11.51], [6.36, 1.84, 14.0], [7.88, 0.92, 16.48], [6.36, 3.67, 6.53], [4.77, 4.59, 8.95], [6.37, 3.68, 11.51], [4.74, 4.58, 14.0], [6.29, 3.69, 16.45], [4.77, 6.43, 6.53], [3.18, 7.35, 8.95], [4.77, 6.43, 11.51], [3.19, 7.38, 14.01], [4.75, 6.42, 16.42], [4.42, 2.41, 28.03], [4.79, 0.92, 25.67], [4.42, 2.41, 23.41], [4.8, 0.94, 21.07], [4.61, 2.42, 18.78], [2.58, 4.32, 28.03], [2.95, 2.83, 25.67], [2.59, 4.32, 23.41], [3.01, 2.91, 21.11], [2.3, 4.78, 18.86], [1.85, 1.77, 28.03], [2.22, 0.29, 25.67], [1.85, 1.77, 23.41], [2.21, 0.34, 21.04], [2.04, 2.26, 18.81], [0.75, 6.22, 28.03], [1.12, 4.74, 25.67], [0.75, 6.22, 23.41], [1.15, 4.82, 21.31], [0.19, 6.15, 18.81], [0.01, 3.68, 28.03], [0.38, 2.2, 25.67], [0.02, 3.68, 23.41], [0.45, 2.14, 21.32], [-0.01, 3.66, 19.45], [8.83, 1.14, 28.03], [4.42, 7.92, 25.67], [8.83, 1.14, 23.41], [4.46, 7.91, 21.16], [-0.2, 1.13, 18.89], [-1.09, 8.13, 28.03], [-0.72, 6.65, 25.67], [-1.09, 8.13, 23.41], [-0.79, 6.68, 21.12], [3.52, 0.04, 18.79], [-1.82, 5.59, 28.03], [-1.46, 4.1, 25.67], [-1.82, 5.59, 23.41], [-1.52, 4.11, 21.32], [-2.1, 5.1, 18.89], [6.99, 3.04, 28.03], [7.36, 1.56, 25.67], [6.99, 3.04, 23.41], [7.41, 1.5, 21.12], [7.26, 2.59, 18.79], [6.25, 0.5, 28.03], [1.85, 7.28, 25.67], [6.26, 0.5, 23.41], [1.84, 7.27, 21.07], [6.13, 0.27, 18.79], [-3.66, 7.5, 28.03], [-3.29, 6.01, 25.67], [-3.66, 7.5, 23.41], [-3.31, 6.01, 21.16], [-3.51, 7.31, 18.82], [5.15, 4.95, 28.03], [5.52, 3.47, 25.67], [5.16, 4.95, 23.41], [5.58, 3.46, 21.02], [4.92, 4.89, 18.8], [3.32, 6.86, 28.03], [3.69, 5.38, 25.67], [3.32, 6.86, 23.41], [3.7, 5.42, 21.16], [3.38, 7.1, 18.81]], "largest_force_eV_per_A": 0.011}, "run_times": ["structure search with the learned potential PET-MAD and D3 (110 atoms): 120 s on 16 vCPUs (Intel Xeon).", "r²SCAN+rVV10 relaxation of a slab in our DFT code, 3 runs (45 to 110 atoms): 15 to 222 s each on 16 vCPUs (AMD EPYC).", "r²SCAN+rVV10 single point of a slab in our DFT code, 3 runs (45 to 110 atoms): 27 to 329 s each on 16 vCPUs (AMD EPYC)."]}